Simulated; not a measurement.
{"material": "amorphous SiO₂/largely crystalline HfO₂ with an oxide layer of U", "family": "dipole layers between amorphous silica and largely crystalline hafnia", "design": {"dopant": "U", "codopant": null, "share": 50}, "added_cations_1e14_per_cm2": {"U": 7.26}, "method": "Learned potentials made this structure. NEP89 quenched the two films, and PET-MAD relaxed them, and then, with every mass set to 25 u, melted the middle of the stack at 5000 K, held it at 3200 K for 4.5 ps, cooled it to 1400 K in 9 ps and then to 100 K, and relaxed it. r²SCAN at 500 eV (PAW, Γ point, dipole correction) then relaxed it for up to 12 steps, towards 0.12 eV/Å. Atoms tagged 0 stayed where the potentials put them, and those tagged 2 moved as one body. The undoped stacks' and crystalline oxides' values were calculated beforehand in the DFT code, with the same PAW files. A threshold shift is the vacuum step of a blank, which is the same stack with a layer of HfO₂, less this stack's.", "check_against_measurements": "This method missed its check: for six elements, differences between mean shifts were 0.32 V off, where 0.25 was allowed and predicting no change gives 0.44. That supports a large change's direction, and not its size. The other quantities are unchecked. No measured shift was compared for U.", "limits": "There is no silicon channel, gate metal or fixed charge, and the layer was put at the interface by hand. The potentials have no explicit long-range electrostatics. PET-MAD's energies favour large dipoles more than r²SCAN's do, so it probably exaggerates differences between layers. The slab's free faces can set its gap. The melt's height is fixed by an assumed volume for each oxide, which the added thickness mostly repeats.", "note": "This is one small glass. Its step scatters from glass to glass by 0.6 to 1.2 V, depending on the layer, so only the mean of many is a prediction. A state's shares are as the DFT code divides it among the atoms, and another division would give other shares.", "zero_of_the_shifts": "The blank only adds HfO₂ to HfO₂, which should shift nothing, yet its vacuum step lies 0.26 ± 0.05 V from that of the stack with no layer, for an unknown cause. So the zero of these shifts is unsure by about that much, and those from the blank were mostly more negative than the measured ones.", "threshold_shift_of_all_cells_V": {"mean": -0.264, "standard_error": 0.067, "cells": 119, "mean_from_the_stack_with_no_layer": -0.005}, "r2SCAN": {"vacuum_step_hafnia_less_silica_eV": -1.471, "slab_gap_eV": 1.563, "highest_filled_state_shares": {"Si": 0.0, "O": 0.95, "Hf": 0.04, "U": 0.01}, "lowest_empty_state_shares": {"Si": 0.0, "O": 0.09, "Hf": 0.0, "U": 0.91}, "threshold_shift_V": -0.671, "largest_force_left_eV_per_angstrom": 1.583, "dopants": {"U": {"effective_coordination_number": 4.52, "oxygen_bond_angstrom": 2.006, "share_of_its_oxygens_on_Si": 0.26, "share_of_its_oxygens_on_Hf": 0.49}}, "Si_O_Si_bridges": 42, "oxygens_on_one_Si": 12, "O_O_bonds": 0}, "structure_from_the_learned_potentials": {"cell_angstrom": [10.5, 10.5, 31.0], "elements": "Si Si O O O Si O Si Si O O Si O O Si O O O O O O Si O O Si Si Si Si O O O Si O O O O Si O Si O O O O O Si O O O Si O O Si O Si O O Si O O O Si O Si O O O O O Si O Si O Hf O Hf O O O O O O O O O Hf Hf Hf Hf O O O O O O O Hf Hf Hf O O O O O Hf Hf O O O O Hf O Hf O O O Hf O Hf Hf O Hf O O Hf O O O O Hf Hf Hf O Hf O O O O O Hf O Hf O O O O U O O U O O O O O O O O U O U U O O O O O O U O U O O O U O O", "tags": "11010011101110000100101101000010011000100000001101111100010111110011101111111111112121212122211211222122222122221212212212121221212111212111122211111111111111111111111111111111", "positions_angstrom": [[8.918, 1.898, 14.965], [5.768, 7.578, 9.684], [6.332, 1.3, 5.355], [4.147, 2.471, 19.929], [5.314, 8.679, 8.562], [4.929, 1.329, 6.208], [3.814, 4.016, 11.894], [7.826, 4.171, 10.702], [2.674, 10.087, 13.645], [9.841, 3.925, 7.082], [6.235, 4.361, 10.969], [8.906, 6.701, 12.315], [1.474, 0.565, 14.109], [1.359, 10.039, 5.601], [8.41, 9.022, 7.549], [3.289, 8.158, 5.782], [5.456, 6.79, 6.578], [9.218, 9.958, 18.532], [3.045, 9.826, 7.794], [9.927, 9.384, 7.12], [4.535, 6.656, 10.172], [8.284, 3.799, 7.543], [2.393, 1.646, 10.528], [7.734, 6.903, 13.395], [10.483, 0.13, 6.246], [0.449, 3.878, 15.922], [7.74, 1.018, 6.129], [6.879, 6.454, 7.272], [4.402, 2.863, 6.288], [0.426, 1.409, 7.117], [10.022, 4.364, 17.178], [3.821, 6.833, 6.561], [3.861, 0.31, 5.518], [8.167, 2.75, 11.368], [1.169, 3.65, 11.653], [8.003, 7.577, 6.944], [0.567, 2.962, 7.508], [3.082, 6.84, 8.039], [0.961, 2.403, 10.616], [7.867, 2.301, 7.116], [8.279, 9.181, 9.141], [9.19, 0.723, 5.375], [6.716, 6.516, 8.892], [3.444, 5.372, 5.934], [4.472, 10.071, 8.568], [1.948, 3.514, 6.934], [6.37, 10.08, 18.452], [4.174, 10.3, 10.1], [2.856, 9.693, 6.164], [6.597, 10.423, 21.085], [10.353, 1.407, 11.26], [3.49, 5.834, 9.235], [6.519, 8.366, 10.871], [8.835, 1.383, 11.867], [8.104, 3.951, 9.135], [0.556, 2.949, 9.126], [3.469, 4.04, 6.884], [9.379, 0.615, 15.815], [7.447, 10.14, 6.911], [10.338, 7.486, 17.687], [5.282, 3.375, 11.815], [5.92, 0.903, 15.685], [2.387, 4.715, 11.686], [10.347, 6.574, 13.037], [3.98, 4.497, 8.389], [5.157, 0.792, 7.742], [2.299, 5.447, 10.237], [9.048, 8.041, 11.388], [3.754, 0.978, 11.095], [7.414, 4.981, 6.848], [8.001, 9.059, 10.723], [8.64, 5.409, 11.336], [7.618, 6.848, 21.507], [9.52, 2.06, 18.305], [5.842, 3.569, 20.313], [1.66, 1.713, 19.593], [2.0, 0.041, 21.771], [7.394, 8.155, 19.94], [7.337, 2.252, 19.77], [6.51, 3.987, 18.064], [8.598, 5.281, 19.098], [9.861, 2.968, 22.0], [2.332, 9.503, 25.637], [2.479, 5.088, 21.391], [2.329, 2.818, 24.111], [2.545, 3.793, 19.806], [5.829, 8.067, 24.117], [2.405, 10.498, 18.808], [4.08, 6.664, 23.631], [5.662, 7.892, 21.884], [9.331, 9.499, 25.642], [7.579, 9.186, 23.824], [2.329, 1.442, 25.584], [8.901, 5.386, 21.765], [4.087, 7.35, 19.754], [4.082, 0.153, 25.208], [2.229, 1.226, 15.848], [0.774, 8.701, 21.335], [2.33, 6.693, 25.586], [0.58, 9.186, 23.821], [0.583, 6.665, 23.63], [0.986, 5.251, 15.293], [0.58, 3.936, 23.818], [5.83, 2.819, 24.111], [7.581, 0.152, 25.21], [2.327, 4.251, 25.638], [7.578, 6.666, 23.63], [4.118, 8.883, 17.8], [4.079, 1.415, 23.627], [7.58, 5.402, 25.21], [0.582, 1.414, 23.626], [9.33, 2.818, 24.111], [0.413, 6.702, 20.561], [5.831, 4.247, 25.64], [2.384, 5.74, 12.936], [4.079, 5.402, 25.212], [7.581, 1.414, 23.627], [5.4, 8.831, 19.882], [0.581, 5.402, 25.209], [9.33, 6.689, 25.584], [0.615, 1.505, 21.41], [4.08, 3.937, 23.823], [2.456, 7.817, 22.039], [9.33, 8.068, 24.115], [3.107, 6.829, 16.076], [4.083, 9.189, 23.82], [9.33, 1.438, 25.58], [9.28, 8.09, 22.021], [2.331, 8.069, 24.114], [3.854, 1.251, 21.56], [0.581, 0.153, 25.207], [3.724, 2.372, 14.855], [4.056, 6.384, 21.493], [7.723, 2.698, 15.79], [5.829, 9.496, 25.645], [9.863, 10.492, 21.077], [9.331, 4.249, 25.638], [2.354, 2.645, 21.937], [9.927, 9.401, 16.614], [5.53, 2.557, 21.992], [0.239, 4.946, 21.843], [5.831, 1.437, 25.578], [7.581, 3.937, 23.821], [5.827, 6.688, 25.586], [5.619, 5.276, 14.951], [7.065, 6.964, 15.443], [3.505, 10.04, 15.075], [1.336, 9.032, 19.509], [5.324, 3.377, 15.272], [3.663, 0.931, 17.356], [8.084, 0.045, 11.338], [1.571, 2.938, 16.558], [6.011, 5.375, 21.309], [4.041, 10.278, 20.17], [8.644, 1.384, 13.464], [3.579, 0.303, 12.53], [8.166, 5.623, 15.956], [8.034, 10.401, 19.902], [5.725, 8.332, 15.188], [8.196, 3.228, 18.009], [5.111, 10.016, 16.582], [8.175, 8.546, 16.183], [0.489, 8.29, 15.246], [1.269, 10.402, 17.106], [2.102, 5.346, 18.35], [2.29, 8.589, 13.194], [5.795, 6.689, 17.469], [3.977, 6.103, 17.662], [5.035, 1.96, 11.077], [1.485, 6.962, 14.26], [10.109, 3.015, 14.849], [4.251, 4.093, 16.826], [4.316, 4.867, 19.489], [10.448, 5.882, 18.695], [0.473, 4.161, 19.952], [5.901, 3.111, 13.295]]}, "structure_after_r2SCAN": {"cell_angstrom": [10.5, 10.5, 31.0], "elements": "Si Si O O O Si O Si Si O O Si O O Si O O O O O O Si O O Si Si Si Si O O O Si O O O O Si O Si O O O O O Si O O O Si O O Si O Si O O Si O O O Si O Si O O O O O Si O Si O Hf O Hf O O O O O O O O O Hf Hf Hf Hf O O O O O O O Hf Hf Hf O O O O O Hf Hf O O O O Hf O Hf O O O Hf O Hf Hf O Hf O O Hf O O O O Hf Hf Hf O Hf O O O O O Hf O Hf O O O O U O O U O O O O O O O O U O U U O O O O O O U O U O O O U O O", "tags": "11010011101110000100101101000010011000100000001101111100010111110011101111111111112121212122211211222122222122221212212212121221212111212111122211111111111111111111111111111111", "positions_angstrom": [[9.065, 1.694, 14.96], [5.751, 7.571, 9.673], [6.332, 1.3, 5.355], [3.508, 2.345, 20.059], [5.314, 8.679, 8.562], [4.929, 1.329, 6.208], [3.728, 3.994, 11.972], [7.721, 4.131, 10.69], [2.449, 10.047, 13.719], [9.841, 3.925, 7.082], [6.112, 4.207, 10.919], [8.718, 6.695, 12.354], [1.255, 0.539, 14.146], [1.359, 10.039, 5.601], [8.41, 9.022, 7.549], [3.289, 8.158, 5.782], [5.456, 6.79, 6.578], [8.782, 9.742, 18.62], [3.045, 9.826, 7.794], [9.927, 9.384, 7.12], [4.528, 6.642, 10.174], [8.284, 3.799, 7.543], [2.325, 1.561, 10.508], [7.599, 6.983, 13.474], [10.483, 0.13, 6.246], [0.471, 3.716, 16.334], [7.74, 1.018, 6.129], [6.879, 6.454, 7.272], [4.402, 2.863, 6.288], [0.426, 1.409, 7.117], [9.66, 4.116, 17.243], [3.821, 6.833, 6.561], [3.861, 0.31, 5.518], [8.132, 2.738, 11.382], [1.11, 3.597, 11.645], [8.003, 7.577, 6.944], [0.567, 2.962, 7.508], [3.082, 6.84, 8.039], [0.933, 2.366, 10.582], [7.867, 2.301, 7.116], [8.279, 9.181, 9.141], [9.19, 0.723, 5.375], [6.716, 6.516, 8.892], [3.444, 5.372, 5.934], [4.472, 10.071, 8.568], [1.948, 3.514, 6.934], [5.911, 9.898, 18.598], [4.1, 10.188, 10.111], [2.856, 9.693, 6.164], [6.239, 10.301, 21.168], [10.31, 1.338, 11.12], [3.479, 5.828, 9.235], [6.494, 8.359, 10.867], [8.846, 1.366, 11.803], [8.104, 3.951, 9.135], [0.556, 2.949, 9.126], [3.469, 4.04, 6.884], [9.132, 0.298, 15.73], [7.447, 10.14, 6.911], [9.803, 7.35, 17.874], [5.143, 3.251, 11.775], [5.707, 0.904, 16.074], [2.303, 4.693, 11.702], [10.134, 6.441, 13.12], [3.98, 4.497, 8.389], [5.157, 0.792, 7.742], [2.295, 5.423, 10.25], [8.974, 8.022, 11.442], [3.628, 0.836, 11.109], [7.414, 4.981, 6.848], [7.969, 9.056, 10.719], [8.404, 5.414, 11.395], [7.057, 6.685, 21.643], [8.87, 1.797, 18.413], [5.191, 3.416, 20.408], [1.163, 1.469, 19.717], [1.442, -0.19, 21.922], [6.89, 7.97, 20.066], [6.582, 2.266, 19.556], [6.05, 3.732, 17.22], [7.948, 4.957, 18.944], [9.332, 2.788, 22.06], [1.758, 9.289, 25.764], [2.141, 4.8, 21.115], [1.756, 2.605, 24.239], [1.994, 3.551, 19.386], [5.255, 7.854, 24.244], [2.007, 10.288, 18.899], [3.506, 6.45, 23.758], [5.108, 7.759, 22.004], [8.757, 9.285, 25.769], [7.005, 8.972, 23.952], [1.755, 1.228, 25.711], [8.373, 5.202, 21.675], [3.67, 7.072, 19.829], [3.508, -0.061, 25.336], [1.833, 1.198, 15.976], [0.213, 8.523, 21.41], [1.756, 6.479, 25.714], [0.006, 8.972, 23.948], [0.009, 6.451, 23.757], [0.864, 4.98, 15.431], [0.006, 3.722, 23.946], [5.256, 2.605, 24.239], [7.007, -0.062, 25.337], [1.754, 4.037, 25.765], [7.004, 6.452, 23.758], [3.631, 8.826, 17.963], [3.505, 1.201, 23.755], [7.006, 5.188, 25.337], [0.008, 1.2, 23.753], [8.756, 2.604, 24.238], [-0.122, 6.517, 20.631], [5.257, 4.033, 25.768], [2.2, 5.71, 12.957], [3.506, 5.189, 25.34], [7.007, 1.2, 23.754], [4.904, 8.635, 20.036], [0.007, 5.188, 25.336], [8.756, 6.475, 25.712], [0.107, 1.301, 21.544], [3.506, 3.723, 23.951], [1.875, 7.579, 22.144], [8.756, 7.854, 24.243], [2.561, 7.102, 16.022], [3.509, 8.975, 23.947], [8.756, 1.224, 25.707], [8.724, 7.867, 22.144], [1.757, 7.855, 24.242], [3.246, 1.12, 21.704], [0.007, -0.061, 25.335], [3.446, 2.351, 15.1], [3.41, 6.247, 21.651], [7.888, 2.638, 15.59], [5.256, 9.283, 25.773], [9.329, 10.281, 21.168], [8.757, 4.035, 25.766], [1.745, 2.44, 22.147], [9.587, 9.2, 16.723], [4.96, 2.375, 22.074], [-0.304, 4.703, 21.9], [5.257, 1.223, 25.706], [7.007, 3.723, 23.949], [5.253, 6.474, 25.714], [5.933, 5.003, 14.672], [6.761, 7.047, 15.474], [3.234, 10.141, 15.188], [0.868, 8.88, 19.607], [5.035, 3.423, 15.167], [3.294, 0.824, 17.492], [8.028, 0.037, 11.362], [1.602, 2.971, 17.31], [5.336, 5.231, 21.32], [3.583, 10.114, 20.366], [8.938, 1.425, 13.406], [3.372, 0.175, 12.553], [8.076, 5.986, 16.131], [7.58, 10.256, 19.921], [5.339, 8.324, 15.155], [7.643, 2.977, 17.764], [4.756, 9.957, 16.716], [7.678, 8.629, 16.395], [-0.001, 8.041, 15.333], [0.902, 10.304, 17.156], [1.513, 5.427, 18.3], [2.027, 8.524, 13.418], [5.264, 6.7, 17.38], [3.425, 6.177, 17.665], [4.877, 1.85, 11.046], [1.212, 6.814, 14.375], [10.594, 2.414, 15.347], [3.74, 4.776, 16.113], [3.867, 4.477, 18.921], [9.828, 5.701, 18.787], [-0.04, 4.013, 19.928], [5.648, 2.851, 13.264]]}, "run_times": ["melt and quench of 2 cells with the learned potential PET-MAD, 64 runs (176 atoms): 2,322 to 5,152 s each on 4 vCPUs (AMD EPYC, Intel Xeon).", "r²SCAN relaxation, 127 runs (176 atoms): 468 to 9,899 s each on 16 vCPUs (AMD EPYC, Intel Xeon).", "HSE06 single point, 4 runs (176 atoms): 691 to 1,403 s each on 16 vCPUs (AMD EPYC, Intel Xeon)."]}